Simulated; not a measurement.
{"formula": "ZrW2B4", "space_group": "Immm", "property": "Bader charges", "method": {"name": "r²SCAN, with Bader's analysis of the density", "program": "our DFT code", "known_error": "In our tests on over 100 crystals, our DFT code's and VASP's mean charges of an element differed by 0.01 e in the median, and by about 0.3 e at most, in perchlorates, where our DFT code's match a calculation with all the electrons."}, "notes": ["A Bader charge is not an oxidation state: in a salt it's usually smaller, and in an alloy it also counts how the atoms share the space.", "Our own script averages the atoms' charges, and gives any maximum of the density on a bond between two like atoms of a non-metal or metalloid to those atoms.", "Electrons between the atoms, as in an electride, count as an atom's unless the density has a maximum there.", "The values leave out spin–orbit coupling."], "structure": {"cell": {"a": 3.131, "b": 3.297, "c": 13.889}, "sites": [["Zr", "2a", 0, 0, 0], ["W", "4j", 0.5, 0, 0.1883], ["B", "4i", 0, 0, 0.431], ["B", "4j", 0.5, 0, 0.3623]], "relaxed_in": "r²SCAN", "starting_structure": "a calculated one from the Alexandria database"}, "values": {"mean_charges_e": {"Zr": 1.66, "W": 0.81, "B": -0.82}, "mean_basin_volumes_Å3": {"Zr": 10.9, "W": 13.4, "B": 8.5}}, "ground_state": {"method": "r²SCAN", "program": "our DFT code", "energy_above_hull_meV_per_atom": 55, "magnetic_order": "none"}, "run_times": {"this_property": ["Our DFT code, r²SCAN single point with Bader charges (7 atoms, 1,296 k-points): 24 s on 4 vCPUs (AMD EPYC)."]}}